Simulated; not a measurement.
{"material": "A free film of rock salt (Fm-3m) MgO with (210) faces, 5 layers of cations thick, at its crystal's own lattice, bare", "series": ["A free film of rock salt (Fm-3m) MgO with (210) faces, at its crystal's own lattice, bare. What changes is the thickness."], "method": "Plane-wave PAW DFT in VASP 6.6.1, with static nuclei and a 600 eV cutoff, on a neutral periodic film of Mg5O5 with 14 Å of vacuum and a dipole correction. It was cut from the crystal's r²SCAN+rVV10 structure (indexed on a cell of 4.187, 4.187 and 4.187 Å at 90.0°, 90.0° and 90.0°), with a face of 4.187 × 5.128 Å at 65.9°. Energies are on a 2×4 k-mesh that is shifted off Γ. Levels are on a 4×4 one with Γ, which can miss a band's edge, and so are HSE06's energies, as differences from r²SCAN+rVV10's. One-shot HSE06 is HSE06's energy and levels on r²SCAN+rVV10's orbitals, without self-consistency. There is no vibrational energy, substrate or electrode. The learned potential PET-MAD, with an electrostatic term of ours, relaxed 155 arrangements of a face on 1 cut between the layers of cations, with the inside held, and then 10 whole films. With its steps, r²SCAN+rVV10 relaxed 1 structure. No larger cell was searched, and no other phase unless the film fell into it. Every atom was free, with no symmetry. The other functionals' values are single points on that structure and on its crystal's. By our own marks, a film keeps its phase if at most a twentieth of its middle layers' bonds break, as few are new, and as vectors they lie within 0.35 Å of the crystal's on average. A bond that moves by over 1.2 Å counts as broken.", "known_errors": ["r²SCAN+rVV10's bare surface energies, as means over Wulff shapes, against 17 measured on oxides, nearly all by calorimetry on powders: 28% off on average (our mark is 25%), and 7 are too large in size; the changes between them are 79% off (mark 50%), and 37 of 49 go the right way. This missed our marks. The measurements disagree too: monoclinic ZrO2 has 3.45 J/m² by its heat of solution (Radha et al., 2009), and 1.93 by that of adsorbing water (Drazin and Castro, 2015).", "r²SCAN+rVV10's shifts of the outer atoms, against 18 from diffraction on TiO2, Al2O3, MgO and ZnO: 64% off on average (our mark is 40%), and 12 are too large in size; 16 of 18 have the right sign. This missed our marks.", "The crystals' ionisation energies in HSE06, one-shot or self-consistent, against 9 from photoemission on oxides and GaN: 7% off on average (our mark is 10%), and 3 are too large in size; the changes between them are 71% off (mark 50%), and 24 of 27 go the right way. This missed our marks.", "A search with twice the effort, from another seed, found a lower form, by over 0.02 J/m², in 0 of 40 bare films that keep their phase. The largest gain was 0.00 J/m², or 0% of their mean surface energy.", "The records give the forms so found, but a film with no such start may have missed as much.", "In PBEsol, Quantum ESPRESSO's energies for each area differ from VASP's by 1.1% on average, in 82 of our bare films.", "On average over the 12 of our bare MgO films that had both, one-shot HSE06 differs from self-consistent HSE06 by 0.3% in the energy for each area, +0.18 eV (+3.1%) in the ionisation energy and +0.05 eV (+1.3%) in the gap."], "thickness_at_the_crystal's_density_nm": 0.47, "r²SCAN+rVV10_phase": "Of the 6 bonds that its middle has as cut, it has broken 0, and it has made 0 new. As vectors they lie 0.08 Å from the crystal's. The coordination there is 5.9. So it keeps its phase.", "energies": {"about": "The film's energy over that of its crystal, for the area of its two faces, so it's their mean.", "surface_energy_J_per_m2": {"r²SCAN+rVV10": 2.145, "r²SCAN": 1.971, "PBEsol": 1.843, "LDA": 2.043, "one-shot HSE06": 1.847, "HSE06": 1.842, "spread_as_percent_of_the_main_value": 14}, "the_compound's_usual_phase": "rock salt (Fm-3m)", "the_film's_energy_over_that_phase's_crystal_meV_per_cation": {"r²SCAN+rVV10": 1049.5, "r²SCAN": 964.4, "PBEsol": 901.7, "LDA": 999.8, "one-shot HSE06": 903.9, "HSE06": 901.1}}, "r²SCAN+rVV10_stress": {"about": "The film's stress beyond its crystal's, as the mean of its two faces. It's positive where a face would shrink, and x is along the cell's first axis.", "surface_stress_N_per_m": {"xx": 5.43, "yy": -1.32, "xy": 0.0}}, "levels_eV": {"the_top's_vacuum_over_the_bottom's": {"r²SCAN+rVV10": 0.0, "r²SCAN": 0.0, "PBEsol": 0.0, "LDA": 0.0, "HSE06": -0.01}, "about_the_edges": "Against the vacuum beside each face. The film's own edges are its last filled and first empty levels, wherever in the film they lie. The crystal's edges are those of the bulk, placed by the mean potential at the middle layers' cations, so they leave out surface states and confinement.", "the_film's_own_edges": {"r²SCAN+rVV10": {"top": {"ionisation_energy": 5.48, "electron_affinity": 2.22}, "bottom": {"ionisation_energy": 5.49, "electron_affinity": 2.22}, "gap": 3.26}, "one-shot HSE06": {"top": {"ionisation_energy": 6.3, "electron_affinity": 2.12}, "bottom": {"ionisation_energy": 6.3, "electron_affinity": 2.13}, "gap": 4.18}, "HSE06": {"top": {"ionisation_energy": 6.14, "electron_affinity": 1.99}, "bottom": {"ionisation_energy": 6.14, "electron_affinity": 1.99}, "gap": 4.15}}, "the_crystal's_edges": {"r²SCAN+rVV10": {"top": {"ionisation_energy": 5.34, "electron_affinity": -0.4}, "bottom": {"ionisation_energy": 5.35, "electron_affinity": -0.4}, "gap": 5.75}, "one-shot HSE06": {"top": {"ionisation_energy": 6.12, "electron_affinity": -0.48}, "bottom": {"ionisation_energy": 6.12, "electron_affinity": -0.48}, "gap": 6.6}, "HSE06": {"top": {"ionisation_energy": 5.94, "electron_affinity": -0.7}, "bottom": {"ionisation_energy": 5.94, "electron_affinity": -0.69}, "gap": 6.63}}}, "r²SCAN+rVV10_structure": {"about": "Coordinations are Hoppe's effective ones, with their weighted bond lengths. An anion's charge is Bader's, with its hydrogens'. A face's anions are those down to 1.2 Å under its outer layer of cations.", "space_group_within_0.05_A": "C2/m", "its_cut_leaves_two_like_faces": true, "the_crystal": {"coordination": 6.0, "bond_A": 2.093, "bader_charge_e": 1.67, "anions": ["1 O on 6 cations at 2.09 Å, -1.67 e"]}, "layers_of_cations_from_the_top": {"coordination": [3.8, 4.9, 5.9, 4.9, 3.8], "bond_A": [2.047, 2.055, 2.097, 2.055, 2.047], "bader_charge_e": [1.66, 1.66, 1.67, 1.66, 1.66]}, "spacings_between_them_A": [0.902, 0.894, 0.895, 0.901], "their_changes_from_the_crystal's_percent": [-3.7, -4.5, -4.5, -3.8], "each_face's_anions_and_any_foreign_ones_inside": {"top": ["1 O on 4 cations at 2.08 Å, -1.66 e", "1 O on 5 cations at 2.05 Å, -1.66 e"], "bottom": ["1 O on 4 cations at 2.08 Å, -1.66 e", "1 O on 5 cations at 2.05 Å, -1.66 e"]}, "cell_A": [[4.187, 0.0, 0.0], [2.093, 4.681, 0.0], [0.0, 0.0, 17.8]], "fractional_positions": {"O": "0.5813 0.8421 0.6055; 0.8905 0.2237 0.5515; 0.1935 0.6177 0.5000; 0.4966 0.0116 0.4486; 0.8058 0.3931 0.3945", "Mg": "0.0757 0.8534 0.6009; 0.3977 0.2093 0.5503; 0.6935 0.6177 0.5000; 0.9894 0.0260 0.4498; 0.3114 0.3819 0.3991"}}, "run_times": ["a crystal's r²SCAN+rVV10 relaxation in VASP, with steps from PET-MAD (2 atoms): 89 s on 8 vCPUs (AMD EPYC).", "a search of the faces with the learned potential PET-MAD, 2 runs (10 atoms): 55 to 67 s each on 16 vCPUs (Intel Xeon).", "a film's r²SCAN+rVV10 relaxation in VASP, with steps from PET-MAD (10 atoms): 189 s on 8 vCPUs (AMD EPYC).", "a film's single points in VASP, in r²SCAN+rVV10, r²SCAN, PBEsol and the LDA, with Bader's charges by critic2 (10 atoms): 402 s on 8 vCPUs (AMD EPYC).", "a film's one-shot HSE06 single point in VASP, after one in r²SCAN+rVV10 (10 atoms): 70 s on 16 vCPUs (Intel Xeon).", "a film's HSE06 single point in VASP, after one in r²SCAN+rVV10 (10 atoms): 227 s on 16 vCPUs (AMD EPYC).", "a crystal's single points in VASP, in r²SCAN+rVV10, r²SCAN, PBEsol and the LDA, with Bader's charges by critic2, 2 runs (2 atoms): 107 to 153 s each on 8 vCPUs (AMD EPYC).", "a crystal's one-shot HSE06 single point in VASP, after one in r²SCAN+rVV10, 2 runs (2 atoms): 71 to 108 s each on 8 vCPUs (AMD EPYC).", "a crystal's HSE06 single point in VASP, after one in r²SCAN+rVV10, 2 runs (2 atoms): 366 to 779 s each on 16 vCPUs (AMD EPYC)."]}